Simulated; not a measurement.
{"formula": "HoAsO4", "space_group": "I4_1/amd", "property": "point defect", "of": {"defect": "Si on As's site"}, "method": {"name": "HSE06 supercell at one k-point, with the atoms held where r²SCAN left them after a search in PBEsol, and corrected for its size", "program": "VASP 6.6.1, with our DFT code for the band gap and the permittivities, and pydefect 0.10.1 for the correction", "known_error": "Only two deep acceptors' levels were checked, which were 0.06 and 0.13 eV deeper than measured; it binds localised holes less deeply than our study in r²SCAN, by up to 2 eV in the widest gaps."}, "notes": ["Charges from +1 to −1 were calculated, in a supercell of 72 atoms whose images lie 9.9 Å apart. There, at one mean-value k-point, away from Γ, VASP relaxed eight defect structures with PBEsol, and then, with r²SCAN, the best at each charge that the defect held. A relaxation stops, often at its first step in the second functional, once it is predicted to gain under 4 meV more in the first or 8 meV in the second, and that gain is counted. One that runs out of steps may have up to 50 meV left. The size correction (after Kumagai and Oba) uses a static permittivity of 8.8 to 10.1 by axis.", "Only the nearest neighbours are listed, so longer bonds may be left out.", "The remaining notes are on the crystal's structure and ground state.", "Ho is calculated as trivalent, with its 4f electrons held in the core, so their moment and levels are left out. Its PAW file is pslibrary's, regenerated with an added f projector that was set by agreement with VASP.", "The gap in r²SCAN is usually too narrow, but the 4f levels that are left out, above all Pr's and Tb's, can really lie inside a wide gap, and make the real one narrower still."], "caution": "Some of these results are doubtful; see the notes after them.", "structure": {"origin_choice": 2, "cell": {"a": 7.027, "c": 6.264}, "sites": [["Ho", "4a", 0, 0.75, 0.125], ["As", "4b", 0, 0.25, 0.375], ["O", "16h", 0, 0.068, 0.1995]], "relaxed_in": "r²SCAN", "starting_structure": "a calculated one from the Materials Project"}, "values": {"host_band_gap_eV": 6.07, "stable_charges": [0, -1], "further_charges_may_be_stable": true, "transition_levels": [{"charges": "0/-1", "above_valence_band_eV": 1.2, "below_conduction_band_eV": 4.87}]}, "ground_state": {"method": "r²SCAN", "program": "our DFT code", "energy_above_hull_meV_per_atom": 0, "magnetic_order_without_4f_moments": "none"}, "notes_on_the_results": {"notes": ["VASP then ran HSE06 on three of the defect's structures and on the perfect cell, with the atoms held. Those are the states that were stable in r²SCAN or might become so, and the hybrid hasn't tested any other charge. The valence-band top is the perfect cell's highest level, moved by r²SCAN's step from its k-point to the true top, and the gap of 6.1 eV is HSE06's by our DFT code. The 4f electrons of Ho are held in the core, so any band edge, level or trapping that they would bring is left out.", "As the Fermi level rises through the gap, the defect's charge goes from 0 to −1. (0/−1) lies 1.20 eV above the valence-band top and 4.87 eV below the conduction-band bottom. No positive state was found to be stable in the gap (but no starting structure put a second hole into the first one's distortion).", "Counting from the valence-band top, the study from r²SCAN's energies, in the same gap, has (0/−1) at 1.83 eV. That study's energy at a charge of 0 isn't plain r²SCAN's, whose self-interaction tends to spread a carrier. The trapped hole's energy is taken from its orbital, as calculated in the same structure without that carrier.", "At a charge of −1, it has 4 O at 1.64 Å, where As had 4 O at 1.69 Å. At a charge of 0, with one unpaired electron and 70% of the atoms' spin on one O, it has 4 O at 1.61 to 1.71 Å, where As had 4 O at 1.69 Å.", "With self-interaction taken out, the study in r²SCAN traps a hole 1.83 eV from the valence-band top, at a charge of 0. Methods can differ by half an eV or more on such a carrier, even on one structure.", "HSE06 often makes so wide a gap too narrow, by a few tenths of an eV or, in the widest, by over 2 eV, so levels may lie further from one edge or both than is given, and one just inside the true gap may be missed.", "The remaining notes are on the crystal's structure and ground state.", "Only estimates put some other structures of this formula higher, so one may still be lower. They rest partly on a stored DFT result in our DFT code's r²SCAN+rVV10, shifted by a fit to the scale of our DFT code's r²SCAN, and partly on a structure that a learned potential relaxed, and DFT didn't."]}, "run_times": {"this_property": ["Our DFT code, r²SCAN single point (12 atoms, 4×4×4 k-mesh): 6 s on 4 vCPUs (AMD EPYC).", "Our DFT code, HSE06 single point with band energies (12 atoms, 32 k-points, bands at 2 k-points): 26 s on 16 vCPUs (AMD EPYC).", "Our DFT code, r²SCAN single point with band energies (12 atoms, 5×5×5 k-mesh, bands at 4 k-points): 6 s on 4 vCPUs (AMD EPYC).", "Our DFT code, r²SCAN DFPT Γ-point phonons, permittivity and Born charges with their ground state (12 atoms, 4×4×4 k-mesh, 4×4×4 k-mesh for the field's response in a reduced basis, 8×8×8 k-mesh for the sum of the electric susceptibility): 3.0 min on 16 vCPUs (AMD EPYC).", "pydefect, finite-size charge corrections, 16 runs: 2 to 3 s each on 4 vCPUs (AMD EPYC), summing to 36 s.", "Its runs, timed or not, include those on the perfect crystal, and the semilocal search for the defect's structures."]}}